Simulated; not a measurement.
{"formula": "TbScGe", "space_group": "I4/mmm", "property": "Raman spectrum", "method": {"name": "harmonic modes at Γ, from force constants by displacements in r²SCAN", "program": "Our DFT code, with our own scripts for the modes and their symmetries", "known_error": "In our tests on 8 metals, half of 23 measured Raman lines were met within 2.1%, but three were 13 to 15% off."}, "notes": ["Only a few kinds of bond are examined in naming a mode's motion, so it may also stretch others.", "The lines' areas aren't calculated.", "Scattering by magnons is left out.", "The k-points can move a metal's low modes far: in our tests a denser mesh raised one by half in one metal, and made a large imaginary one real in another.", "Our tests of these vibrations against measurement had no crystal with a partly filled 4f shell in the core.", "The remaining notes are on the crystal's structure and ground state.", "Tb is calculated as trivalent, with its 4f electrons held in the core, so their moment and levels are left out. Its PAW file is pslibrary's, regenerated with an added f projector that was set by agreement with VASP.", "r²SCAN can give a metal moments that are too large, or that the real one lacks, and can choose the wrong order."], "caution": "Some of these results are doubtful; see the notes after them.", "values": {"lines_allowed_by_symmetry": 4, "strongest_line_cm-1": null, "strongest_line_percent_of_area": null, "strongest_line_efficiency_1e-9_per_cm_per_sr": null, "total_efficiency_1e-9_per_cm_per_sr": null, "lines": [{"frequency_cm-1": 83, "symmetry": "Eg", "kinetic_energy_and_motion": "Tb 76%, Ge 24%"}, {"frequency_cm-1": 114, "symmetry": "A1g", "kinetic_energy_and_motion": "Tb 97%"}, {"frequency_cm-1": 148, "symmetry": "Eg", "kinetic_energy_and_motion": "Ge 76%, Tb 24%; stretches Tb–Ge"}, {"frequency_cm-1": 167, "symmetry": "A1g", "kinetic_energy_and_motion": "Ge 97%; stretches Tb–Ge and Sc–Ge"}], "optical_modes_by_where_symmetry_allows_them": {"Raman": "2A1g + 2Eg", "infrared": "2A2u + 3Eu", "neither Raman nor infrared": "B2u"}}, "structure": {"cell": {"a": 4.238, "c": 15.565}, "sites": [["Tb", "4e", 0, 0, 0.1776], ["Sc", "4c", 0, 0.5, 0], ["Ge", "4e", 0, 0, 0.373]], "relaxed_in": "r²SCAN", "starting_structure": "a calculated one from the Materials Project"}, "ground_state": {"method": "r²SCAN", "program": "our DFT code", "energy_above_hull_meV_per_atom": 0, "magnetic_order_without_4f_moments": "ferromagnetic"}, "notes_on_the_results": {"notes": ["In r²SCAN the crystal has no gap, so any laser would be in resonance.", "A separate calculation of its harmonic spectrum, by frozen waves, found no imaginary mode at its own wavevectors."]}, "run_times": {"this_property": ["Our DFT code, r²SCAN finite-difference Γ-point phonons with their ground state (6 atoms, 800 k-points, spin-polarised): 3.7 min on 16 vCPUs (Intel Xeon)."]}}